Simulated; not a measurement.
{"formula": "Rb3AlF6", "space_group": "C2/m", "property": "relaxed structure and formation energy", "method": {"name": "r²SCAN", "program": "dft", "known_error": "On oxides and halides in our tests, it missed measured formation enthalpies by 0.07 eV per atom and volumes by 1% on average. Its competing phases and elements may have used any of our builds. Put on one zero, their energies agreed within 0.13 meV per atom in nine of ten, but about one magnetic run in fifty ended in another state."}, "notes": ["A learned potential took the relaxation's first steps, and DFT finished it. No distortion of lower symmetry was looked for, except any that an order of spins or orbitals brings, so the crystal may be unstable against one.", "The hull is built from a list of measured and predicted phases of these elements, in the same method. Most of those were relaxed by a learned potential and then loosely by DFT, which in a few left the potential's cell as it was.", "A label such as Rb1 counts that element's sites, in the structure's order.", "The formation energy is relative to bcc Rb, fcc Al and F₂ molecules.", "The gap of a halide in r²SCAN is typically 25 to 35% too narrow, by our tests."], "values": {"formation_energy_eV_per_atom": -3.412, "energy_above_hull_meV_per_atom": 9, "cohesive_energy_eV_per_atom": 4.52, "band_gap_eV": 7.23, "gap_is_direct": false, "least_direct_gap_eV": 7.33, "density_g_per_cm3": 3.81, "volume_Å3_per_atom": 17.34, "magnetic_order": "none", "dimensions_of_bonding": 3, "is_polar": false, "nearest_neighbours_Å": {"Al–F": 1.82, "Rb–F": 2.67}, "neighbours": {"Rb1": "6 F (4 at 2.67 and 2 at 2.68 Å) [RbF₆ octahedron, angles 85 to 95°]", "Rb2": "12 F at 2.86 to 3.59 Å", "Al": "6 F at 1.82 Å [AlF₆ octahedron]", "F1": "1 Al at 1.82 Å and 4 Rb (1 at 2.68, 1 at 2.86 and 2 at 3.14 Å)", "F2": "1 Al at 1.82 Å and 5 Rb at 2.67 to 3.55 Å"}, "shortest_distances_of_other_pairs_Å": {"Rb–Al": 3.76, "Rb–Rb": 3.81}, "lowest_mixture_of_other_formulas": [{"formula": "Rb2AlF5", "space_group": "P4/mmm", "share_of_atoms": 0.8, "formation_energy_eV_per_atom": -3.515, "structure_is_by_analogy": true}, {"formula": "RbF", "space_group": "Fm-3m", "share_of_atoms": 0.2, "formation_energy_eV_per_atom": -2.87, "structure_is_from": "the Materials Project"}], "energy_above_that_mixture_meV_per_atom": -25}, "structure": {"cell": {"a": 10.717, "b": 6.159, "c": 6.374, "beta": 124.48}, "sites": [["Rb", "2a", 0, 0, 0], ["Rb", "4i", 0.2443, 0, 0.7396], ["Al", "2d", 0, 0.5, 0.5], ["F", "4i", 0.3011, 0, 0.2358], ["F", "8j", 0.0379, 0.2915, 0.3412]], "relaxed_in": "r²SCAN", "before_relaxation": {"source": "a calculated one from the Alexandria database", "space_group": "P2_1/c", "cell": {"a": 6.374, "b": 6.352, "c": 10.992, "beta": 125.06}, "sites": [["Rb", "2a", 0, 0, 0], ["Rb", "4e", 0.256, 0.0259, 0.7518], ["Al", "2d", 0.5, 0, 0.5], ["F", "4e", 0.2394, 0.0139, 0.2998], ["F", "4e", 0.3, 0.6707, 0.0306], ["F", "4e", 0.3685, 0.2349, 0.5334]]}}, "notes_on_the_results": {"notes": ["The crystal's relaxation began in space group P2_1/c with 20 atoms in the primitive cell, and ended within 0.03 Å of the higher symmetry of space group C2/m.", "The crystal lies 9 meV per atom above another structure of this formula, one from OQMD in space group I4/m. That structure has a formation energy of −3.421 eV per atom and 16.9 Å³ per atom, and is listed with 50 atoms in its primitive cell. On its own mesh of k-points, that structure's gap is 7.3 eV in r²SCAN.", "No moments survive from a start with parallel spins.", "The band gap is indirect, from the zone-boundary point k = (0, 0, 0.5) to Γ. The least direct gap lies at Γ. Here k is in the reciprocal axes of the conventional cell."]}, "run_times": {"relaxation_and_ground_state": ["The learned potential PET-MAD, first guess at the structure, which DFT may not use (20 atoms): 9 s on 4 vCPUs (AMD EPYC).", "r²SCAN single point, 3 runs: from 16 s (10 atoms, 48 k-points, spin-polarised) to 26 s (20 atoms, 36 k-points, spin-polarised) on 4 vCPUs (Intel Xeon), summing to 67 s.", "r²SCAN relaxation, 3 runs (20 atoms): from 4 s (24 k-points, 2 steps) to 26 s (36 k-points, 11 steps) on 16 vCPUs, summing to 43 s.", "r²SCAN relaxation (10 atoms, 48 k-points, 2 steps): 13 s on 4 vCPUs (Intel Xeon).", "r²SCAN single point with band energies, 2 runs (10 atoms, 48 k-points): 12 s (bands at 19 k-points) and 21 s (bands at 116 k-points) on 4 vCPUs (Intel Xeon).", "Together these used 20 vCPU-minutes."]}}